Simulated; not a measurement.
{"formula": "MgZnS2", "space_group": "Pmc2_1", "property": "lattice thermal conductivity", "of": {"temperature_K": 600}, "method": {"name": "the phonons' Boltzmann equation with three-phonon, four-phonon and isotope scattering, and wave-like tunnelling between branches, on forces from r²SCAN", "program": "The DFT code, phono3py 4.13 and FourPhonon 1.3, with our own scripts for the force constants", "known_error": "In our test of r²SCAN near 300 K on 44 crystals that are bonded in three dimensions, it lay typically 13% above single crystals' measured values and 50% above polycrystals', and one in ten was off by a factor of 2."}, "notes": ["Mg and Zn are ordered here on sites with like surroundings, over which a real sample may mix them at random. The conductivity is the ordered model's. Scattering by disorder is left out, so the disordered alloy's may be several times lower, above all where it mixes unlike masses.", "The conductivity is a mean over directions, for the perfect lattice as it is at 0 K, whether or not that survives to this temperature.", "The force constants were fitted to the forces in 178 randomly displaced supercells, with Born charges found by perturbation theory with r²SCAN.", "The strongest bonds set the cubic forces' share, which says little of a loosely held atom.", "The carriers' medians are weighted by the heat that each mode carries, and that of the free path needn't be the product of the other two. These medians follow whichever modes still carry the heat, so more scattering can raise them.", "Branches are counted from the lowest at each wavevector.", "The phonons' mesh has 1,377 wavevectors, and a listed mode's share of the heat is that of all its equivalent wavevectors together. The modes nearest Γ also stand for the longer waves that the mesh misses, so their shares, and those of the lowest frequencies, depend on the mesh. The four-phonon rates are sampled at random, so the lifetime and share of a mode that is scattered mostly that way can be far off.", "Tunnelling between branches is in the conductivity, and is left out of the shares of the heat and of the medians.", "The grains' walls are taken to scatter every phonon. The values by axis within one grain have the bulk crystal's tunnelling.", "An element's sites are numbered in the order in which the structure lists them.", "Wavevectors q are in the reciprocal axes of the conventional cell.", "The remaining notes are on the crystal's structure and ground state.", "The gap in r²SCAN is typically 20 to 30% too narrow, by our tests."], "structure": {"cell": {"a": 3.906, "b": 6.795, "c": 6.368}, "sites": [["Mg", "2a", 0, 0.1708, 0], ["Zn", "2b", 0.5, 0.336, 0.5], ["S", "2a", 0, 0.1737, 0.3853], ["S", "2b", 0.5, 0.3434, 0.8679]], "relaxed_in": "r²SCAN", "starting_structure": "a calculated one from the Alexandria database"}, "values": {"conductivity_W_per_m_K": 6.3, "conductivity_by_axis_W_per_m_K": {"a": 7.3, "b": 5.5, "c": 6.2}, "isotopically_pure_conductivity_W_per_m_K": 6.4, "conductivity_in_100_nm_grains_W_per_m_K": 3.8, "conductivity_by_axis_within_one_100_nm_grain_W_per_m_K": {"a": 4.8, "b": 3.1, "c": 3.6}, "frequency_below_which_heat_is_carried_in_100_nm_grains_cm-1": {"50%": 73, "90%": 157}, "percent_of_heat_by_the_lowest_three_branches_in_100_nm_grains": 59, "lattice_thermal_diffusivity_mm2_per_s": 3.3, "isochoric_heat_capacity_MJ_per_m3_K": 1.9, "heat_carriers": {"median_free_path_nm": 55, "median_speed_km_per_s": 2.7, "median_lifetime_ps": 19, "percent_of_heat_capacity_that_carries_half_the_heat": 0.84}, "frequency_below_which_heat_is_carried_cm-1": {"50%": 50, "90%": 131}, "percent_of_heat_by_frequency_cm-1": {"0 to 40": 37, "40 to 60": 22, "60 to 80": 13, "80 to 100": 9, "100 to 120": 7, "120 to 140": 4, "140 to 160": 3, "160 to 180": 2, "over 180": 4}, "percent_of_heat_by_branch": {"1": 28, "2": 26, "3": 21, "4": 5, "5": 3, "6": 3, "7 to 24": 15}, "modes_that_carry_the_most_heat": [{"branch": 3, "at": "q = (1/17, 0, 0)", "equivalent_wavevectors": 2, "frequency_cm-1": 29, "speed_km_per_s": 5.7, "lifetime_ps": 88, "percent_of_heat": 2.8}, {"branch": 3, "at": "q = (0, 1/9, 0)", "equivalent_wavevectors": 2, "frequency_cm-1": 32, "speed_km_per_s": 5.8, "lifetime_ps": 68, "percent_of_heat": 2.5}, {"branch": 3, "at": "q = (0, 0, 1/9)", "equivalent_wavevectors": 2, "frequency_cm-1": 37, "speed_km_per_s": 6.2, "lifetime_ps": 48, "percent_of_heat": 2.2}, {"branch": 1, "at": "q = (1/17, 1/9, 1/9)", "equivalent_wavevectors": 8, "frequency_cm-1": 26, "speed_km_per_s": 2.8, "lifetime_ps": 69, "percent_of_heat": 1.8}, {"branch": 3, "at": "q = (1/17, 1/9, 1/9)", "equivalent_wavevectors": 8, "frequency_cm-1": 53, "speed_km_per_s": 5.3, "lifetime_ps": 20, "percent_of_heat": 1.8}, {"branch": 3, "at": "q = (0, 1/9, 1/9)", "equivalent_wavevectors": 4, "frequency_cm-1": 46, "speed_km_per_s": 5.6, "lifetime_ps": 29, "percent_of_heat": 1.8}, {"branch": 2, "at": "q = (1/17, 1/9, 1/9)", "equivalent_wavevectors": 8, "frequency_cm-1": 30, "speed_km_per_s": 3.1, "lifetime_ps": 53, "percent_of_heat": 1.7}, {"branch": 3, "at": "q = (1/17, 0, 1/9)", "equivalent_wavevectors": 4, "frequency_cm-1": 42, "speed_km_per_s": 5.4, "lifetime_ps": 32, "percent_of_heat": 1.7}], "heat_capacity_weighted_anharmonic_linewidth_percent_of_frequency": 2.5, "cubic_forces_at_classical_thermal_displacements_percent_of_harmonic": 30, "four_phonon_percent_of_heat_carrying_phonons_scattering": 18, "tunnelling_percent_of_conductivity": 3}, "ground_state": {"method": "r²SCAN", "program": "dft", "energy_above_hull_meV_per_atom": 26, "magnetic_order": "none"}, "notes_on_the_results": {"notes": ["The conductivity would be 22% higher without four-phonon scattering, and 1% lower in the relaxation-time approximation.", "Our own correction for the longest sound waves, which phono3py's mesh samples poorly, gives 12% of the conductivity.", "Tunnelling isn't calculated again for the mean values without four-phonon scattering, with one isotope of each element and in grains, but is held at 0.17 W/(m K).", "By the fitted force constants, the lowest optical mode at Γ is 68 cm⁻¹, moving the atoms mostly along a, with 75% of its kinetic energy on Zn and 25% on S (25% on S1); and the lowest mode of the waves that double the cell, at q = (0, 1/2, 0), is 48 cm⁻¹, moving the atoms mostly along a, with 58% of its kinetic energy on Zn and 34% on S (22% on S1 and 12% on S2).", "A separate calculation of its harmonic spectrum, by frozen waves, found no imaginary mode at its own wavevectors."]}, "run_times": {"this_property": ["Drawing of randomly displaced supercells: 1 s on 4 vCPUs (Intel Xeon).", "r²SCAN single point, 100 runs: from 15 s (24 atoms, 18 k-points) to 35 s (40 atoms, 2×2×2 k-mesh) on 4 vCPUs (AMD EPYC), summing to 40 min.", "r²SCAN single point, 82 runs: from 8 s (32 atoms, 15 k-points) to 25 s (40 atoms, 3×3×3 k-mesh) on 16 vCPUs (AMD EPYC), summing to 18 min.", "r²SCAN DFPT permittivity and Born charges with their ground state (8 atoms, 54 k-points, further k-points of its own for the field's response): 43 s on 4 vCPUs (AMD EPYC).", "phono3py and FourPhonon, phonon Boltzmann transport with three-phonon scattering and randomly sampled four-phonon processes, after a fit of force constants to given forces (8 atoms, 1,377 three-phonon q-points): 6.5 min on 16 vCPUs (AMD EPYC).", "Together these used 9.3 vCPU-hours."]}}